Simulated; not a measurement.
{"formula": "CaAl2SiO4(OH)4", "space_group": "I4_1/a", "property": "elastic stiffness", "method": {"name": "r²SCAN, from the stresses under strains of about 1% with the atoms relaxed, at 0 K", "program": "dft", "known_error": "In our tests of r²SCAN on semiconductors and insulators without moments, the bulk modulus was typically 6% from the measured one (167 crystals), and the shear modulus 4%, mostly too high (57)."}, "notes": ["The constants are the independent ones, in Voigt's notation, with x along a and y in the plane of a and b.", "The first three moduli are a polycrystal's, as Hill's means of Reuss's and Voigt's bounds, and they give the sound speeds and the Debye temperature. The hydrostatic bulk modulus is a single crystal's, in the limit of zero pressure. The minimum conductivity is Cahill's estimate of what vibrations alone would carry in the same solid fully disordered, at high temperature, and isn't the crystal's.", "An elastically stable crystal can still have unstable vibrations.", "The remaining notes are on the crystal's structure and ground state.", "The gap in r²SCAN is typically 20 to 30% too narrow, by our tests."], "values": {"bulk_modulus_GPa": 103, "shear_modulus_GPa": 64.8, "young_modulus_GPa": 161, "poisson_ratio": 0.24, "elastically_stable": true, "elastic_constants_GPa": {"C11": 177, "C12": 41.3, "C13": 74.7, "C33": 203, "C44": 69.2, "C66": 65.9, "C16": -2.5}, "density_g_per_cm3": 2.98, "hydrostatic_bulk_modulus_GPa": 102, "bulk_modulus_bounds_GPa": [102, 104], "shear_modulus_bounds_GPa": [64.3, 65.3], "universal_anisotropy_index": 0.1, "bulk_over_shear_modulus": 1.59, "young_moduli_along_x_y_z_GPa": [148, 148, 152], "linear_compressibilities_along_x_y_z_per_TPa": [3.88, 3.88, 2.07], "longitudinal_sound_speed_km_per_s": 7.97, "transverse_sound_speed_km_per_s": 4.66, "mean_sound_speed_km_per_s": 5.17, "debye_temperature_K": 744, "minimum_lattice_thermal_conductivity_W_per_m_K": 2.2}, "measured": ["Measured: density 2.97 g/cm³ (chantalite, calculated from X-ray cell).", "Measured: density 2.8 g/cm³ (chantalite, tetragonal)."], "structure": {"origin_choice": 2, "cell": {"a": 4.941, "c": 23.204}, "sites": [["Ca", "4a", 0, 0.25, 0.125], ["Al", "8e", 0, 0.25, 0.2846], ["H", "16f", 0.1175, 0.0635, 0.4665], ["Si", "4b", 0, 0.25, 0.625], ["O", "16f", 0.1312, 0.4951, 0.6634], ["O", "16f", 0.1704, 0.061, 0.22]], "relaxed_in": "r²SCAN", "starting_structure": "a measured one from the Crystallography Open Database"}, "ground_state": {"method": "r²SCAN", "program": "dft", "energy_above_hull_meV_per_atom": 4, "magnetic_order": "none"}, "run_times": {"this_property": ["r²SCAN relaxation in a fixed cell for the elastic constants, 5 runs (32 atoms, 72 k-points): from 8 s (1 step) to 27 s (6 steps) on 16 vCPUs (AMD EPYC), summing to 98 s."]}}